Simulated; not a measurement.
{"formula": "NaCuIrBr6", "space_group": "P-31c", "property": "magnetic ordering temperature, exchange couplings and magnons", "method": {"name": "r²SCAN linear response, with a classical Monte Carlo", "program": "The DFT code and UppASD 6.0.2"}, "notes": ["These values belong to the calculated collinear order, which may well not be the real one, and another order would have others.", "The spins are turned slightly, with all the electrons free to relax, and the energy is mapped on E = −Σ J e·e over pairs of unit vectors, so a positive J favours parallel spins.", "The Curie–Weiss temperature is much rougher than an ordering temperature, and can have the wrong sign where couplings compete.", "A coupling's neighbours are the number of such pairs that an atom of its first site has, on average.", "The values leave out spin–orbit coupling.", "The remaining notes are on the crystal's structure and ground state.", "r²SCAN binds monovalent Cu in halides too weakly against divalent Cu and the metal, by 0.3 to 0.5 eV for each Cu atom in our tests against measurement. So it makes the real CuCl, CuBr and CuI unstable, and halides with less Cu too stable.", "Without a U, r²SCAN+rVV10 can turn an insulating oxide or halide with moments into a metal.", "r²SCAN+rVV10 can give a metal moments that are too large, or that the real one lacks, and can choose the wrong order."], "caution": "Some of these results are doubtful; see the notes after them.", "values": {"curie_temperature_K": 51, "mean_field_temperature_K": 62, "curie_weiss_temperature_K": 62, "model_keeps_the_order": true, "magnon_bandwidth_meV": 43, "spin_wave_stiffness_meV_Å2": 295, "exchange_stiffness_pJ_per_m": 0.51, "mean_spins_with_what_they_induce_μB": {"Cu": 1.0}, "chief_couplings": [{"pair": "Cu–Cu", "distance_Å": 6.54, "neighbours": 6, "J_meV": 1.24}, {"pair": "Cu–Cu", "distance_Å": 7.3, "neighbours": 6, "J_meV": 1.25}, {"pair": "Cu–Cu", "distance_Å": 11.32, "neighbours": 6, "J_meV": 0.07}, {"pair": "Cu–Cu", "distance_Å": 11.78, "neighbours": 6, "J_meV": 0.11}, {"pair": "Cu–Cu", "distance_Å": 11.78, "neighbours": 6, "J_meV": 0.01}]}, "structure": {"cell": {"a": 6.536, "c": 12.507}, "sites": [["Na", "2b", 0, 0, 0], ["Cu", "2c", "1/3", "2/3", 0.25], ["Ir", "2d", "2/3", "1/3", 0.25], ["Br", "12i", 0.0105, 0.3666, 0.6365]], "relaxed_in": "r²SCAN+rVV10", "starting_structure": "a calculated one from the Alexandria database"}, "ground_state": {"method": "r²SCAN+rVV10", "program": "dft", "energy_above_hull_meV_per_atom": 62, "magnetic_order": "ferromagnetic"}, "notes_on_the_results": {"notes": ["An oxide or a halide without a gap is often a false metal, whose couplings can be far from the real crystal's.", "In this calculation it is a metal. The moment on Ir (0.14 μB) counts as induced, and not as a spin. Induced moments are by Hirshfeld's partitioning.", "All of one atom's couplings add up to: Cu +16.1 meV. The model fades them out between 12 and 24 Å, and each sum is of the faded ones, though the chief couplings are given whole.", "In the model this order is stable against every small turn, so no spiral, canting or other order lies lower.", "Moments this small change their size as they turn, which the model leaves out, so the temperatures may be wrong by a factor of two or more.", "The magnons are from linear spin-wave theory without anisotropy. The higher magnons would be broadened by the electrons' spin flips. The model holds these small moments at a fixed size, so its magnons may be far off.", "The response is on a k-mesh of 256 points, with a smearing of 0.1 eV.", "A metal's distant couplings converge slowly. In our test on 142 metals of up to 16 atoms, by the force theorem, a k-mesh 1.5 times as fine, with the couplings faded out by 36 Å, changed the mean-field temperature by a median 1%. It changed those stiffnesses and magnon speeds that we would give as values by a median 3%, and one in ten by over 14%, and it reversed the order's stability against small turns in 9 of the metals.", "The remaining notes are on the crystal's structure and ground state.", "The Cu ions lie on a symmetry axis and, by a rough count from the net moment, may have their d level partly filled. Uniform strains that split it led to no clearly lower state, but no run started from a Jahn–Teller distortion that alternates from ion to ion. So r²SCAN+rVV10 could have missed a gap that needs such a distortion, or an order of the orbitals or charges."]}, "run_times": {"this_property": ["r²SCAN single point (18 atoms, 48 k-points, spin-polarised, light settings): 29 s on 4 vCPUs (Intel Xeon).", "r²SCAN single point with exchange couplings (18 atoms, 256 k-points, spin-polarised): 5.5 min on 16 vCPUs (Intel Xeon).", "UppASD, classical Heisenberg Monte Carlo temperature scan with the model's ground state and spin waves (2 spins and 260 couplings per cell, supercells of some thousands of spins): 1.9 min on 2 vCPUs (AMD EPYC).", "Together these used 94 vCPU-minutes."]}}